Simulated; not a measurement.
{"formula": "BaZrO3", "space_group": "I4/mcm", "property": "elastic stiffness", "method": {"name": "r²SCAN, from the stresses under strains of about 1% with the atoms relaxed, at 0 K", "program": "dft", "known_error": "In our tests of r²SCAN on semiconductors and insulators without moments, the bulk modulus was typically 6% from the measured one (167 crystals), and the shear modulus 4%, mostly too high (57)."}, "notes": ["The constants are the independent ones, in Voigt's notation, with x along a and y in the plane of a and b.", "The first three moduli are a polycrystal's, as Hill's means of Reuss's and Voigt's bounds, and they give the sound speeds and the Debye temperature. The hydrostatic bulk modulus is a single crystal's, in the limit of zero pressure. The minimum conductivity is Cahill's estimate of what vibrations alone would carry in the same solid fully disordered, at high temperature, and isn't the crystal's.", "An elastically stable crystal can still have unstable vibrations.", "The remaining notes are on the crystal's structure and ground state.", "The gap in r²SCAN is typically 20 to 30% too narrow, by our tests."], "structure": {"cell": {"a": 5.945, "c": 8.412}, "sites": [["Ba", "4b", 0, 0.5, 0.25], ["Zr", "4c", 0, 0, 0], ["O", "4a", 0, 0, 0.25], ["O", "8h", 0.2428, 0.7428, 0]], "relaxed_in": "r²SCAN", "starting_structure": "a calculated one from the Materials Project"}, "values": {"bulk_modulus_GPa": 160, "shear_modulus_GPa": 97.7, "young_modulus_GPa": 244, "poisson_ratio": 0.25, "elastically_stable": true, "elastic_constants_GPa": {"C11": 279, "C12": 97.7, "C13": 92.0, "C33": 318, "C44": 89.0, "C66": 116}, "density_g_per_cm3": 6.18, "hydrostatic_bulk_modulus_GPa": 160, "bulk_modulus_bounds_GPa": [160, 160], "shear_modulus_bounds_GPa": [97.1, 98.4], "universal_anisotropy_index": 0.07, "bulk_over_shear_modulus": 1.63, "young_moduli_along_x_y_z_GPa": [233, 233, 273], "linear_compressibilities_along_x_y_z_per_TPa": [2.19, 2.19, 1.88], "longitudinal_sound_speed_km_per_s": 6.85, "transverse_sound_speed_km_per_s": 3.98, "mean_sound_speed_km_per_s": 4.41, "debye_temperature_K": 534, "minimum_lattice_thermal_conductivity_W_per_m_K": 1.4}, "measured": ["The measured isotropic shear modulus is 97.2 GPa, at 298 K, on a 96% dense polycrystal, for the crystal whose published structure has space group Pm-3m (Goretta et al., Physica C: Superconductivity, 1998).", "The measured isotropic Young's modulus is 240.5 GPa, at 298 K, on a 96% dense polycrystal, for the crystal whose published structure has space group Pm-3m (Goretta et al., Physica C: Superconductivity, 1998).", "The measured isotropic Poisson's ratio is 0.237, at 298 K, on a 96% dense polycrystal, for the crystal whose published structure has space group Pm-3m (Goretta et al., Physica C: Superconductivity, 1998).", "The measured Debye temperature is 544 K, by ultrasonic pulse echo, for the crystal whose published structure has space group Pm-3m (quoted by Knight, Journal of Materials Science, 2020).", "Crystals usually soften as they warm, so a modulus that is measured at room temperature tends to lie below the true one at 0 K.", "Measured on BaZrO3 (Pm-3m): Poisson's ratio 0.31.", "Measured on BaZrO3 (Pm-3m): Young's modulus 243 GPa.", "Measured on BaZrO3 (cubic, Pm-3m): density 6.26 g/cm³ (theoretical (X-ray) density).", "Measured on BaZrO3 (cubic perovskite, Pm-3m): density 6.23 g/cm³ (theoretical density).", "Measured on BaZrO3 (perovskite type, Pm-3m): density 6.232 g/cm³ (X-ray cell volume).", "Measured on BaZrO3 (cubic perovskite, Pm-3m): shear modulus 103 GPa."], "ground_state": {"method": "r²SCAN", "program": "dft", "energy_above_hull_meV_per_atom": 0, "magnetic_order": "none"}, "run_times": {"this_property": ["r²SCAN relaxation in a fixed cell for the elastic constants, 2 runs (10 atoms, 5×5×5 k-mesh): 25 s (6 steps) and 62 s (16 steps) on 16 vCPUs (AMD EPYC).", "r²SCAN relaxation in a fixed cell for the elastic constants, 3 runs (10 atoms, 5×5×5 k-mesh): from 7 s (1 step) to 89 s (9 steps) on 4 vCPUs (AMD EPYC), summing to 2.3 min.", "Together these used 32 vCPU-minutes."]}}